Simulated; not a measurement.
{"formula": "AlSb", "space_group": "P4_2/mnm", "property": "Seebeck coefficient against doping and temperature", "of": {"carriers": "electrons"}, "method": {"name": "Boltzmann equation at a constant relaxation time, on r²SCAN's bands with spin–orbit coupling and without rVV10", "program": "The DFT code and BoltzTraP2 26.3.1", "known_error": "In our tests on 18 doped crystals with gaps under 1 eV in r²SCAN, it missed 76 measured coefficients by 24 μV/K in the median, and nine in ten by under 100."}, "notes": ["BoltzTraP2 interpolated the bands from 168 k-points that symmetry leaves distinct, and misses further points near the edges by about 1 meV.", "Each mass is that of one parabolic band with as many electrons and the same conductivity or Seebeck coefficient. Those are of the electrons alone, and count the undoped crystal's own among them.", "The values without an axis are for grains of all orientations side by side.", "While one sign of carrier conducts, the coefficient depends on how the relaxation time changes with energy, and not on its length. The second set of values has scattering in proportion to the density of states, which in doped crystals missed measurements by more, nearly always falling short, and sometimes had the wrong sign.", "Doping only moves the Fermi level in the static crystal's bands, which is crude at 10²¹ per cm³. Phonon drag and polarons are left out, and whether the crystal can be so doped or so heated isn't calculated.", "The remaining notes are on the crystal's structure and ground state.", "Without spin–orbit coupling, a narrow gap in r²SCAN+rVV10 of a compound of Sb, Te, Hg or Tl can be too wide as well as too narrow.", "With spin–orbit coupling a gap in r²SCAN+rVV10 is usually too narrow, so it needn't be nearer the real one than the gap without."], "caution": "Some of these results are doubtful; see the notes after them.", "structure": {"cell": {"a": 7.489, "c": 4.374}, "sites": [["Al", "4f", 0.1721, 0.1721, 0], ["Sb", "4g", 0.1864, 0.8136, 0]], "relaxed_in": "r²SCAN+rVV10", "starting_structure": "a calculated one from the Alexandria database"}, "values": {"net_doping_per_cm3": [1e+18, 1e+19, 1e+20, 1e+21], "seebeck_coefficient_microvolt_per_K": {"300 K": [-374, -187, -73, -43], "600 K": [-485, -293, -143, -81], "900 K": [-555, -378, -210, -115]}, "seebeck_coefficient_with_scattering_by_density_of_states_microvolt_per_K": {"300 K": [-322, -139, -16, 5], "600 K": [-408, -214, -56, 4], "900 K": [-455, -271, -98, -7]}, "seebeck_coefficient_by_axis_microvolt_per_K": {"a": {"300 K": [-374, -186, -63, -46], "600 K": [-475, -282, -127, -85], "900 K": [-537, -361, -194, -116]}, "c": {"300 K": [-376, -192, -100, -38], "600 K": [-515, -325, -177, -76], "900 K": [-595, -415, -240, -113]}}, "conductivity_over_relaxation_time_1e18_per_ohm_m_s": {"300 K": [0.11, 1.1, 9.8, 70], "600 K": [0.1, 1.0, 9.3, 68], "900 K": [0.096, 0.92, 8.6, 65]}, "conductivity_over_relaxation_time_by_axis_1e18_per_ohm_m_s": {"a": {"300 K": [0.13, 1.3, 11, 60], "600 K": [0.12, 1.1, 9.6, 60], "900 K": [0.1, 0.96, 8.5, 58]}, "c": {"300 K": [0.076, 0.75, 8.1, 91], "600 K": [0.079, 0.79, 8.7, 86], "900 K": [0.086, 0.84, 8.7, 80]}}, "undoped_seebeck_coefficient_microvolt_per_K": {"600 K": -324, "900 K": -238}, "undoped_seebeck_coefficient_with_scattering_by_density_of_states_microvolt_per_K": {"600 K": -418, "900 K": -290}, "undoped_seebeck_coefficient_by_axis_microvolt_per_K": {"a": {"600 K": -299, "900 K": -203}, "c": {"600 K": -400, "900 K": -327}}, "undoped_conductivity_over_relaxation_time_1e18_per_ohm_m_s": {"600 K": 0.00056, "900 K": 0.021}, "undoped_conductivity_over_relaxation_time_by_axis_1e18_per_ohm_m_s": {"a": {"600 K": 0.00064, "900 K": 0.023}, "c": {"600 K": 0.0004, "900 K": 0.018}}, "undoped_carriers_of_each_sign_per_cm3": {"600 K": 3600000000000000.0, "900 K": 1.5e+17}, "fermi_level_above_the_conduction_band_bottom_eV": {"300 K": [-0.05, 0.02, 0.17, 0.46], "600 K": [-0.16, -0.03, 0.14, 0.44], "900 K": [-0.29, -0.11, 0.1, 0.41]}, "conductivity_mass_in_electron_masses": {"300 K": [0.25, 0.25, 0.29, 0.4], "600 K": [0.27, 0.27, 0.3, 0.41], "900 K": [0.3, 0.31, 0.33, 0.43]}, "seebeck_mass_in_electron_masses": {"300 K": [0.4, 0.4, 0.54, 1.4], "600 K": [0.47, 0.48, 0.61, 1.4], "900 K": [0.61, 0.63, 0.75, 1.4]}, "highest_power_factor_over_relaxation_time_1e10_W_per_m_K2_s": {"300 K": 13, "600 K": 45, "900 K": 86}, "doping_at_that_power_factor_per_cm3": {"300 K": 1e+21, "600 K": 1e+21, "900 K": 1e+21}, "seebeck_coefficient_at_that_power_factor_microvolt_per_K": {"300 K": -43, "600 K": -81, "900 K": -115}, "with_a_coefficient_of_at_least_100_microvolt_per_K": {"highest_power_factor_over_relaxation_time_1e10_W_per_m_K2_s": {"300 K": 4.4, "600 K": 27}, "doping_at_that_power_factor_per_cm3": {"300 K": 4e+19, "600 K": 3e+20}, "seebeck_coefficient_at_that_power_factor_microvolt_per_K": {"300 K": -100, "600 K": -101}}, "gap_of_these_bands_eV": 0.91}, "ground_state": {"method": "r²SCAN+rVV10", "program": "dft", "energy_above_hull_meV_per_atom": 84, "magnetic_order": "none"}, "notes_on_the_results": {"notes": ["The undoped crystal's own electrons and holes change the coefficient by 10 μV/K or more up to 10¹⁸ per cm³ at 900 K, and the second set's often at heavier doping and lower temperature too. Those values hang on the gap, and on giving electrons and holes the same relaxation time. r²SCAN usually makes a gap too narrow. HSE06 gives these bands a gap of 1.12 eV.", "The bands have a gap of 0.91 eV, against a gap of 1.10 eV without spin–orbit coupling.", "Within 0.3 eV of their bottom, the conduction bands have minima at A (one valley, shared by 2 bands) and at Γ (one valley, 0.16 eV higher). Valleys with a barrier of under 15 meV between them count as one.", "The undoped values hang on the gap, and the coefficient above all on the assumption that electrons and holes have the same relaxation time. At 600 K they hold only for a perfect crystal, since a real one's defects can outnumber so few carriers. At 300 K the gap is too wide for the sums to give them.", "The highest power factor is sought among the dopings of 10¹⁷ to 10²¹ per cm³ that give the coefficient the carriers' own sign, and leave the Fermi level within 0.5 eV of the gap. At 300, 600 and 900 K it is still rising at one of those limits. At 300 and 600 K its coefficient is under 100 μV/K in size, so the carriers' own conduction of heat would leave a poor thermoelectric.", "The remaining notes are on the crystal's structure and ground state.", "The crystal lies 84 meV per atom above another structure of this formula, a measured one (COD 9008832) in space group F-43m."]}, "run_times": {"this_property": ["r²SCAN single point, 2 runs (8 atoms): 6 s (54 k-points) and 7 s (160 k-points) on 4 vCPUs (AMD EPYC).", "r²SCAN single point with band energies, 3 runs (8 atoms, 54 k-points): from 5 s (bands at 6 k-points) to 8 s (bands at 46 k-points) on 4 vCPUs (AMD EPYC), summing to 18 s.", "r²SCAN+SOC single point with band energies, 3 runs (8 atoms, 54 k-points): from 5 s (bands at 27 k-points) to 14 s (bands at 59 k-points) on 16 vCPUs, summing to 29 s.", "r²SCAN+SOC single point with band energies (8 atoms, 54 k-points, bands at 6 k-points): 22 s on 4 vCPUs (Intel Xeon).", "BoltzTraP2, band interpolation and Boltzmann transport (8 atoms, 8 bands, 168 irreducible k-points): 6 s on 4 vCPUs (AMD EPYC).", "BoltzTraP2, band interpolation and search for valleys (8 atoms, 8 bands, 168 irreducible k-points): 4 s on 4 vCPUs (AMD EPYC).", "Together these used 12 vCPU-minutes."]}}